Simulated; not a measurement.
{"fragment": "N", "formula": "N", "face": "NiSi₂(111)", "about": "Part of a network of reactions for the thermal atomic layer deposition of NiSi2 on itself. The slab was cut from the crystal at rev-vdW-DF2's lattice (a = 5.437 Å), and is 10.9 Å thick, with its lowest 50% of atoms held and Si outermost. In rev-vdW-DF2 it had the lowest surface energy of 18 endings of 9 low-index faces that aren't polar, each in its smallest cell, at chemical potentials midway between those of the film's equilibria with its two neighbouring solids. In rev-vdW-DF2's tests of this slab with Cl, CO and an adatom, a finer k-mesh than the energies' moved an energy of adsorption by up to 0.02 eV (2.5%), a wider cell (where the site was the same) by 0.009 eV (1.1%), and more held layers by 0.01 eV (1.2%), where the percentages are of those energies' mean size.", "method": "Plane-wave PAW DFT. rev-vdW-DF2 made the structures and vibrations, from starts that learned potentials proposed, and r²SCAN+rVV10, optB88-vdW and RPBE are single points on those structures. optB88-vdW is close kin to rev-vdW-DF2, so their agreement shows little, and RPBE has no dispersion, so it binds large fragments too weakly. A star marks what is adsorbed. Each fragment is alone in its cell on a clean face, where a film that grows is crowded and rough. Energies are electronic, with no zero-point energy unless they say so. The slab is Ni36Si72, with its lowest 54 atoms held, in a cell of 1.15 nm² by 25 Å, with a dipole correction. Its k-mesh is 2×2 shifted for structures and 3×3 shifted for energies, which are extrapolated from a Gaussian smearing of 0.2 eV. Each energy had a search for lower electronic states. rev-vdW-DF2's also tested for a magnet, and the other methods have spin only where it found one. Free molecules and solids were relaxed in rev-vdW-DF2 too, in cells and meshes of their own, and each method has one cutoff for them and the slab. Atoms count as bonded within 1.22 times the sum of their covalent radii plus 0.1 Å, and hollows of different stacking aren't told apart. Wavenumbers are with the slab held still, so by the reduced mass the stretch of a bond to one of its atoms is too low, by up to about half where that atom is much the lighter.", "search": "The learned potential PET-MAD relaxed 32 starts, which were made by docking it at random sites. Another learned potential relaxed 48 more starts. DFT relaxed 3 of the proposed structures.", "known_errors": ["Against 9 binding energies of H, O and small molecules on Ru, Rh and Ir, derived from measurements, the mean absolute error was 0.33 eV (29% of the mean size) in rev-vdW-DF2, 0.49 (43%) in r²SCAN+rVV10, 0.33 (29%) in optB88-vdW and 0.29 (25%) in RPBE. In rev-vdW-DF2, all of them were too strong. RPBE's error is mostly that of NH₃ and two alkanes, which it binds too weakly or not at all. In rev-vdW-DF2, 7 differences between them of over 0.2 eV (0.61 on average) were 25% off, and 100% had the right sign. So rev-vdW-DF2 missed our pass mark (0.2 eV and 25%, with differences under 50% off and 85% right in sign). Trends between faces are barely tested. No measured case had a halogen, a precursor or a large ligand, or was on Mo or a compound.", "A random 75 early fragments were searched again, about three times as hard and from another seed. In rev-vdW-DF2 that found a state over 0.1 eV lower (3% of a mean formation energy) in 6 of them, by at most 0.8 eV. The larger ones among them had had about 50 to 65 starts on PET-MAD, where later ones have 112."], "formation_energy_eV": {"reaction": "NH3(g) → N* + 1.5 H2(g)", "rev-vdW-DF2": 1.39, "r²SCAN+rVV10": 1.75, "optB88-vdW": 1.19, "RPBE": 1.68, "range": "0.56 eV, 37% of their mean size (0.56 eV without RPBE)", "signs": "agree"}, "in_rev-vdW-DF2": {"bonded": "N to 1 Ni and 2 Si", "bonds_to_the_slab_Å": {"N1–Si(s)": [1.76, 1.77], "N1–Ni(s)": [2.09]}, "bader_charge_e": -1.83, "work_function_eV": {"clean": 4.74, "with_it": 4.94}, "d_band_centre_of_the_bonded_atoms_when_clean_eV": -2.67, "largest_move_of_a_slab_atom_Å": 0.52, "wavenumbers_cm-1": "292 467 625", "poses_and_their_eV_above_it_on_the_structures_mesh": [["N to 1 Ni and 2 Si", 0.0], ["N to 1 Ni and 3 Si", 0.21], ["N to 2 Ni and 2 Si", 0.31]], "structure_Å": "N1 0.00 0.00 1.02; Ni(s) -0.68 -0.43 -0.92; Si(s) 1.18 -1.12 0.34; Si(s) -0.38 1.57 0.32"}, "run_times": ["a search for a fragment's poses with the learned potential PET-MAD (109 atoms): 97 s on 16 vCPUs (AMD EPYC).", "relaxations with a learned potential, and not DFT (109 atoms): 5 s on one shared H100.", "rev-vdW-DF2 relaxation of a slab, 4 runs (108 to 109 atoms): 33 to 74 s each on 16 vCPUs (AMD EPYC).", "rev-vdW-DF2 single point on a slab, with a search for lower electronic states, 3 runs (108 to 109 atoms): 17 to 376 s each on 16 vCPUs (AMD EPYC).", "r²SCAN+rVV10 single point on a slab, with a search for lower electronic states, 2 runs (108 to 109 atoms): 141 to 169 s each on 16 vCPUs (AMD EPYC).", "optB88-vdW single point on a slab, with a search for lower electronic states, 2 runs (108 to 109 atoms): 29 to 39 s each on 16 vCPUs (AMD EPYC).", "RPBE single point on a slab, with a search for lower electronic states, 2 runs (108 to 109 atoms): 36 to 47 s each on 16 vCPUs (AMD EPYC).", "rev-vdW-DF2 force constants of an adsorbate by finite differences in the DFT code (109 atoms): 100 s on 16 vCPUs (AMD EPYC)."]}